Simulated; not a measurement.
{"formula": "CaNi2", "space_group": "Fd-3m", "property": "phonon-limited electrical resistivity", "method": {"name": "An attempt at harmonic phonons and their coupling to the electrons by linear response in r²SCAN, without spin–orbit coupling, and then at the Boltzmann equation, whose result our own script scales to the converged plasma energy", "program": "dft", "known_error": "In our tests it gave 0.35 to 1.6 times the measured resistivities of 37 compounds, and typically 0.85 times."}, "caution": "Some of these results are doubtful; see the notes after them.", "structure": {"origin_choice": 2, "cell": {"a": 7.12}, "sites": [["Ca", "8a", 0.125, 0.125, 0.125], ["Ni", "16d", 0.5, 0.5, 0.5]], "relaxed_in": "r²SCAN", "starting_structure": "a calculated one from the Materials Project"}, "values": {"resistivity_300K_microohm_cm": null}, "ground_state": {"method": "r²SCAN", "program": "dft", "energy_above_hull_meV_per_atom": 0, "magnetic_order": "ferromagnetic", "kind_of_order_is_decided_in_this_method": false}, "notes_on_the_results": {"notes": ["No value is given. The ground state has moments, which a run in PBEsol didn't keep, and this calculation is of the crystal without them.", "The run's numbers follow all the same. They may be far off.", "The DFT code relaxed the crystal again in r²SCAN, where its volume is 0.2% smaller. Linear response gave its harmonic phonons and their coupling to the electrons, on a mesh that stands for a supercell 12 Å wide. The electrons' smearing of 0.4 eV, with which the phonons were calculated, can hide a weak charge-density wave. For the sums over the Fermi surface, the phonons and their coupling were interpolated onto a much denser mesh.", "By the Boltzmann equation, phonons give a perfect crystal 22.8 μΩ cm at 300 K.", "Carriers, in r²SCAN: a plasma energy of 3.33 eV, 1.10 states per eV per atom at the Fermi level, and a root mean square speed of 0.24 × 10⁶ m/s. The density of states is averaged over much less than 0.1 eV, and a mean over that range differs from it.", "Scattering: λ = 0.23, and λ_tr = 0.26 with each collision counted by how much it turns the current. Half of λ_tr comes from phonons under 19.5 meV. The lifetime, by Drude's formula, is 19.3 fs.", "In μΩ cm, the resistivity is 1207 λ_tr over the square of the plasma energy in eV, times 0.95 for how fully 300 K excites the phonons, and times 0.85 for the rest: the current favours the states that scatter least, and the bands change within kT of the Fermi level. With only the temperature and the phonons' excitation changed, as in Ziman's formula, it rises by 0.365% per K at 300 K, and falls to 3.27 μΩ cm at 77 K, where that formula errs high. Half of the resistivity at 77 K comes from phonons under 18.3 meV.", "The mean free path, weighted by the current, is 6.15 nm. A square wire 8 nm wide along an edge of the cubic cell would have 40.1 μΩ cm, if its walls scatter every electron diffusely. Wires in other directions may differ: in our two tests on cubic metals, they gave up to 7% more in NiAl, and about twice as much in ReO₃.", "By Drude's formula, the resistivity is scaled from the plasma energy on the Fermi surface's mesh to the converged one. The mean free path isn't scaled, and its change with the mesh isn't given. With an eighth of the points on the mesh for the Fermi surface, the resistivity comes out 5% lower, and the wire's differs by 1%. The full mesh's density of states is within 3% of the converged one. The phonons' own mesh wasn't refined. At q = (0.5, 0.5, 0.5) in the reciprocal axes of the cell that is given, where a distortion would double the primitive cell, the phonons are merely interpolated, so an instability there could be missed.", "The Fermi level lies on a narrow peak, where the density of states is 36% above its mean over about 0.2 eV either way. The smeared phonons don't feel that peak, and scattering would wash it out, so λ may be too high. Spin fluctuations are left out, and if they are strong here they would add to the resistivity.", "The remaining notes are on the crystal's structure and ground state.", "The magnetic order is undecided, since the lowest states are too close to rank with confidence. DFT often gives a metal weak moments that the real one lacks, so this one's may not be real."]}, "run_times": {"this_property": ["r²SCAN single point, 2 runs (6 atoms): 4 s (5×5×5 k-mesh) and 6 s (1,024 k-points) on 4 vCPUs (Intel Xeon).", "r²SCAN relaxation (6 atoms, 432 k-points, 5 steps): 7 s on 4 vCPUs (Intel Xeon).", "r²SCAN DFPT electron–phonon coupling with its ground state, Boltzmann resistivity and Eliashberg equations (6 atoms, 432 k-points, 16-point q-mesh, 8,192-point fine k- and q-mesh): 16 min on 16 vCPUs (Intel Xeon).", "Together these used 4.3 vCPU-hours."]}}